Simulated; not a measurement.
{"formula": "SrPt3In2", "space_group": "P6/mmm", "property": "optical response and colour of a metal", "method": {"name": "r²SCAN", "program": "dft", "known_error": "In our tests on 21 metals, its reflectance near 633 nm missed the measured one by 4 percentage points in the median, but by 19 to 28 in copper, TiN and AuAl₂, and in an earlier test by 38 in VN."}, "notes": ["The spectrum is that of independent particles, without local fields or spin–orbit coupling. The free electrons' damping isn't calculated, but taken as 0.1 eV. The transitions between bands are smeared by 0.1 eV, and their lifetimes, which would smooth peaks and dips, are left out.", "A reflectance is a flat surface's at normal incidence, and the colour is that of its mirror reflection in daylight. They and ε are means over polarisations. The film is free-standing and has that mean ε, and the sunlight is AM1.5G. The sphere is far smaller than the wavelength, and a value for a range is a mean over photon energy.", "The lowest plasmon is taken as the first energy at which ε₁ rises through zero with an ε₂ under 2, or under 5 if that zero is sharp. The strongest peak of energy loss can lie far higher."], "structure": {"cell": {"a": 5.823, "c": 4.278}, "sites": [["Sr", "1a", 0, 0, 0], ["Pt", "3g", 0.5, 0, 0.5], ["In", "2c", "1/3", "2/3", 0]], "relaxed_in": "r²SCAN", "starting_structure": "a calculated one from the Alexandria database"}, "values": {"unscreened_plasma_energy_of_free_electrons_eV": 5.47, "least_unscreened_plasma_energy_over_polarisations_eV": 3.26, "polarisation_of_plasmon_and_onset": "along c", "lowest_plasmon_eV": 7.34, "interband_onset_eV": null, "reflectance_percent": {"450 nm": 55, "550 nm": 68, "633 nm": 66, "650 nm": 67}, "permittivity_at_633_nm": {"ε1": -9.0, "ε2": 13}, "interband_ε2": {"0.5 eV": 21, "0.75 eV": 45, "1 eV": 50, "1.25 eV": 23, "1.5 eV": 21, "2 eV": 13, "3 eV": 4.8, "5 eV": 5.9}, "plasmonic_quality_−ε1/ε2_at_633_nm": 0.69, "colour_CIELAB": {"L*": 85, "a*": -4, "b*": 10, "C*": 10}, "sunlight_absorbed_by_an_opaque_piece_percent": 34, "daylight_through_a_10_nm_film_percent": 35, "width_of_hyperbolic_range_eV": 0.0, "absorption_of_a_small_sphere_in_water_um2_per_um3": {"400 to 700 nm": 28, "700 to 1350 nm": 4.0}, "mean_interband_ε2_from_800_to_2500_nm": 34}, "ground_state": {"method": "r²SCAN", "program": "dft", "energy_above_hull_meV_per_atom": 24, "magnetic_order": "none"}, "notes_on_the_results": {"notes": ["The free electrons' plasma energy is 5.47 eV (3.3 across c and 8.3 along c). The plasmon is given for light polarised along c, where the crystal conducts best. That polarisation's ε₁ first rises through zero at 3.90 eV, but with an ε₂ of 4.9 that is too damped to count as a plasmon. With such a loss a zero counts only if its width is under a fifth of its energy, and this one's width is 1.71 eV. The lowest zero that is sharp, or has little loss, is the plasmon at 7.34 eV. By axis, the lowest plasmons are: none under 8 eV (a zero at 0.45 eV is too damped) across c and 7.34 eV (a zero at 3.90 eV is too damped) along c.", "Up to 8 eV, the mean ε₂ of the transitions between bands has local peaks of 53 at 0.9 eV and 7.0 at 4.1 eV. For light polarised along c, the ε₂ of the transitions between bands is already over 1 at 0.3 eV, the lowest energy that is looked at, so no onset is given. A clear window, in which it stays under 1 just above the plasmon, is looked for only where the plasmon lies under 5 eV.", "At 633 nm, by axis, ε is −2.8 + 17i across c and −21 + 5.5i along c. Depending on the polarisation, it reflects 54% across c and 90% along c, a contrast of 36 points.", "Between 0.5 and 5 eV, a small sphere of it in water absorbs with its most prominent peak at 3.08 eV, where its cross-section for each volume is 60 μm² per μm³ and ε is −4.1 + 3.8i for the polarisation that absorbs most. The sphere's plasmon needs ε₁ near −3.5 and a small ε₂.", "From 5.41 eV to 6.34 eV, ε₁ is negative for one polarisation and positive for another, and that is the widest of several such stretches. But to count as hyperbolic it has to be larger in size than ε₂ in both, and no such range is 0.05 eV wide. Within that stretch it comes nearest at 5.71 eV, where ε is 0.90 + 6.2i across c and −0.87 + 5.9i along c."]}, "run_times": {"this_property": ["r²SCAN single point with independent-particle optics (6 atoms, 640 k-points, 104 bands, k·p interpolation between the k-points): 59 s on 4 vCPUs (AMD EPYC)."]}}